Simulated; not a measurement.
{"formula": "Cu2InF8", "space_group": "I422", "property": "Bader charges", "method": {"name": "r²SCAN, with Bader's analysis of the density", "program": "our DFT code", "known_error": "In our tests on over 100 crystals, our DFT code's and VASP's mean charges of an element differed by 0.01 e in the median, and by about 0.3 e at most, in perchlorates, where our DFT code's match a calculation with all the electrons."}, "notes": ["A Bader charge is not an oxidation state: in a salt it's usually smaller, and in an alloy it also counts how the atoms share the space.", "Our own script averages the atoms' charges, and gives any maximum of the density on a bond between two like atoms of a non-metal or metalloid to those atoms.", "Electrons between the atoms, as in an electride, count as an atom's unless the density has a maximum there.", "The remaining notes are on the crystal's structure and ground state.", "Without a U, r²SCAN can turn an insulating oxide or halide with moments into a metal.", "r²SCAN can give a metal moments that are too large, or that the real one lacks, and can choose the wrong order."], "values": {"mean_charges_e": {"Cu": 1.51, "In": 2.25, "F": -0.66}, "mean_basin_volumes_Å3": {"Cu": 9.2, "In": 10.5, "F": 13.0}}, "structure": {"cell": {"a": 5.256, "c": 9.776}, "sites": [["Cu", "4d", 0, 0.5, 0.25], ["In", "2a", 0, 0, 0], ["F", "16k", 0.1618, 0.3088, 0.8785]], "relaxed_in": "r²SCAN", "starting_structure": "a calculated one from the Alexandria database"}, "ground_state": {"method": "r²SCAN", "program": "our DFT code", "energy_above_hull_meV_per_atom": 93, "magnetic_order": "ferromagnetic"}, "notes_on_the_results": {"notes": ["The remaining notes are on the crystal's structure and ground state.", "The ground state's Fermi level lies about 0.3 eV above a gap of about 0.3 eV, with 1 electron between them for every 11 atoms, and about 0.3 eV below a gap of about 0.8 eV, with 1 hole between them for every 11 atoms."]}, "run_times": {"this_property": ["Our DFT code, r²SCAN single point with Bader charges (11 atoms, 1,024 k-points, spin-polarised): 36 s on 16 vCPUs (AMD EPYC)."]}}